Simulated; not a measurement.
{"formula": "Ba3ZrSn2O9", "space_group": "P-3m1", "property": "Bader charges", "method": {"name": "r²SCAN, with Bader's analysis of the density", "program": "our DFT code", "known_error": "In our tests on over 100 crystals, our DFT code's and VASP's mean charges of an element differed by 0.01 e in the median, and by about 0.3 e at most, in perchlorates, where our DFT code's match a calculation with all the electrons."}, "notes": ["A Bader charge is not an oxidation state: in a salt it's usually smaller, and in an alloy it also counts how the atoms share the space.", "Our own script averages the atoms' charges, and gives any maximum of the density on a bond between two like atoms of a non-metal or metalloid to those atoms.", "The values leave out spin–orbit coupling.", "The remaining notes are on the crystal's structure and ground state.", "The gap in r²SCAN is typically 20 to 30% too narrow, by our tests."], "values": {"mean_charges_e": {"Ba": 1.58, "Zr": 2.64, "Sn": 2.57, "O": -1.39}, "mean_basin_volumes_Å3": {"Ba": 21.9, "Zr": 9.8, "Sn": 9.6, "O": 13.4}}, "structure": {"cell": {"a": 5.875, "c": 7.197}, "sites": [["Ba", "1a", 0, 0, 0], ["Ba", "2d", "1/3", "2/3", 0.3302], ["Zr", "1b", 0, 0, 0.5], ["Sn", "2d", "1/3", "2/3", 0.8339], ["O", "3e", 0.5, 0, 0], ["O", "6i", 0.1677, 0.8323, 0.6683]], "relaxed_in": "r²SCAN", "starting_structure": "a calculated one from the Alexandria database"}, "ground_state": {"method": "r²SCAN", "program": "our DFT code", "energy_above_hull_meV_per_atom": 0, "magnetic_order": "none"}, "run_times": {"this_property": ["Our DFT code, r²SCAN single point with Bader charges (15 atoms, 243 k-points): 17 s on 4 vCPUs (AMD EPYC)."]}}